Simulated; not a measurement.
{"formula": "SrHfS3", "space_group": "Pmc2_1", "property": "relaxed structure and formation energy", "method": {"name": "r²SCAN", "program": "dft", "known_error": "On compounds other than oxides and halides in our tests, it missed measured formation enthalpies by 0.06 eV per atom and volumes by 1.6% on average. Its competing phases and elements may have used any of our builds. Put on one zero, their energies agreed within 0.13 meV per atom in nine of ten, but about one magnetic run in fifty ended in another state."}, "notes": ["A learned potential took the relaxation's first steps, and DFT finished it. No distortion of lower symmetry was looked for, except any that an order of spins or orbitals brings, so the crystal may be unstable against one.", "The values with spin–orbit coupling rest on a further run, with no atom moved. All the others leave it out.", "The hull is built from a list of measured and predicted phases of these elements, in the same method. Most of those were relaxed by a learned potential and then loosely by DFT, which in a few left the potential's cell as it was.", "In our tests the cohesive energies of 22 transition metals missed by 0.4 eV per atom on average, and a compound carries its elements' errors in proportion.", "A label such as S1 counts that element's sites, in the structure's order.", "The gap in r²SCAN is typically 20 to 30% too narrow, by our tests.", "With spin–orbit coupling a gap in r²SCAN is usually too narrow, so it needn't be nearer the real one than the gap without."], "structure": {"cell": {"a": 5.057, "b": 6.828, "c": 6.828}, "sites": [["Sr", "2a", 0, 0.2334, 0], ["Hf", "2b", 0.5, 0.2523, 0.4835], ["S", "2a", 0, 0.2467, 0.4805], ["S", "2b", 0.5, 0.0692, 0.8014], ["S", "2b", 0.5, 0.4278, 0.1601]], "relaxed_in": "r²SCAN", "before_relaxation": {"source": "a calculated one from the Alexandria database", "space_group": "Pmc2_1", "cell": {"a": 5.055, "b": 6.862, "c": 6.864}, "sites": [["Sr", "2a", 0, 0.2211, 0], ["Hf", "2b", 0.5, 0.2536, 0.4696], ["S", "2a", 0, 0.2443, 0.4656], ["S", "2b", 0.5, 0.0683, 0.7863], ["S", "2b", 0.5, 0.4271, 0.1454]]}}, "values": {"formation_energy_eV_per_atom": -2.036, "energy_above_hull_meV_per_atom": 62, "cohesive_energy_eV_per_atom": 5.44, "band_gap_eV": 1.24, "gap_is_direct": true, "least_direct_gap_eV": 1.24, "density_g_per_cm3": 5.1, "volume_Å3_per_atom": 23.57, "magnetic_order": "none", "formation_energy_with_spin_orbit_eV_per_atom": -2.034, "band_gap_with_spin_orbit_eV": 1.11, "least_direct_gap_with_spin_orbit_eV": 1.11, "dimensions_of_bonding": 3, "is_polar": true, "nearest_neighbours_Å": {"Hf–S": 2.49, "Sr–S": 3.06}, "neighbours": {"Sr": "10 S at 3.06 to 3.86 Å [2 more S at 4.14 Å]", "Hf": "6 S at 2.49 to 2.53 Å [HfS₆ octahedron]", "S1": "2 Hf at 2.53 Å (178° apart) and 4 Sr (2 at 3.28 and 2 at 3.55 Å)", "S2": "2 Hf at 2.50 and 2.52 Å (149° apart) and 4 Sr (2 at 3.08 and 2 at 3.86 Å)", "S3": "2 Hf at 2.49 and 2.51 Å (147° apart) and 2 Sr at 3.06 Å"}, "lowest_mixture_of_other_formulas": [{"formula": "Sr2Hf3S8", "space_group": "C2/m", "share_of_atoms": 0.867, "formation_energy_eV_per_atom": -2.017, "structure_is_from": "Alexandria"}, {"formula": "SrS", "space_group": "Fm-3m", "share_of_atoms": 0.133, "formation_energy_eV_per_atom": -2.464, "structure_is_from": "the Materials Project"}], "energy_above_that_mixture_meV_per_atom": 41}, "notes_on_the_results": {"notes": ["Through its 10 S, Sr shares faces with 4 Sr and 4 Hf, edges with 2 Sr and 4 Hf, and corners with 8 Sr. Through its 6 S, Hf shares faces with 4 Sr, edges with 4 Sr, and corners with 6 Hf (Hf–S–Hf 147 to 178°).", "The formation energy is relative to fcc Sr (ferromagnetic in r²SCAN, unlike the real metal; the moments lower that metal by about 8 meV per Sr atom), hcp Hf and orthorhombic S₈.", "The crystal lies 62 meV per atom above another structure of this formula, one from OQMD in space group Pnma. That structure has a formation energy of −2.097 eV per atom and 22.8 Å³ per atom, and is listed with 20 atoms in its primitive cell. On its own mesh of k-points, that structure's gap is 1.0 eV in r²SCAN.", "No moments survive from a start with parallel spins.", "The band gap is direct, at Γ. The valence bands are as high at the zone-boundary point k = (0.5, 0, 0), to within 0.01 eV. Here k is in the reciprocal axes of the conventional cell."]}, "run_times": {"relaxation_and_ground_state": ["The learned potential PET-MAD, first guess at the structure, which DFT may not use (10 atoms): 20 s on 4 vCPUs (AMD EPYC).", "r²SCAN single point, 3 runs (10 atoms): from 14 s (24 k-points) to 33 s (48 k-points, spin-polarised) on 4 vCPUs (Intel Xeon), summing to 73 s.", "r²SCAN relaxation (10 atoms, 48 k-points, 7 steps): 45 s on 4 vCPUs (Intel Xeon).", "r²SCAN single point with band energies, 2 runs (10 atoms, 48 k-points): 22 s (bands at 8 k-points) and 46 s (bands at 72 k-points) on 4 vCPUs (Intel Xeon).", "r²SCAN+SOC single point with band energies, 2 runs (10 atoms, 24 k-points): 8 s (bands at 12 k-points) and 22 s (with a search for the band edges over many further k-points) on 16 vCPUs.", "Together these used 22 vCPU-minutes."]}}